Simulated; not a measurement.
{"formula": "LiPaNi4", "space_group": "F-43m", "property": "plasma frequency and Fermi velocity", "method": {"name": "r²SCAN", "program": "The DFT code and BoltzTraP2 26.3.1", "known_error": "In our tests on 28 metals, its plasma frequencies missed the measured ones by 13% in the median and were mostly too high, most of all in the magnets Fe and FeSn, at 1.7 and 2.6 times the measured."}, "notes": ["BoltzTraP2 interpolated the bands from 220 irreducible k-points. The sums over the Fermi surface are at 300 K, without spin–orbit coupling. The plasma frequency is Drude's, unscreened. All electrons are taken to have one mean free path λ, which isn't calculated. Correlations that make electrons heavier are left out.", "In reality an actinide's 5f bands are much changed by spin–orbit coupling and by correlation, which are left out, so these figures are only a rough guide wherever those bands reach the Fermi level.", "The remaining notes are on the crystal's structure and ground state.", "Few compounds of Pa have been made, so a missing competing phase is likelier than usual.", "DFT can miss strong correlation in the 5f bands of protactinium, so the real states at the Fermi level may be quite different."], "caution": "Some of these results are doubtful; see the notes after them.", "values": {"plasma_frequency_eV": 1.37, "rms_fermi_velocity_1e5_m_per_s": 2.01, "resistivity_times_mean_free_path_1e-16_ohm_m2": 55.6}, "structure": {"cell": {"a": 6.83}, "sites": [["Li", "4a", 0, 0, 0], ["Pa", "4c", 0.25, 0.25, 0.25], ["Ni", "16e", 0.6261, 0.6261, 0.6261]], "relaxed_in": "r²SCAN", "starting_structure": "a calculated one from the Open Quantum Materials Database"}, "ground_state": {"method": "r²SCAN", "program": "dft", "energy_above_hull_meV_per_atom": 0, "magnetic_order": "none"}, "notes_on_the_results": {"notes": ["On their own k-mesh, these sums have 0.24 states per eV and atom at the Fermi level.", "In this method it has few carriers, whose number rests on a slight overlap of the bands, so these figures are only rough."]}, "run_times": {"this_property": ["r²SCAN single point with band energies, 5 runs (6 atoms, 8×8×8 k-mesh): from 17 s (bands at 45 k-points) to 37 s (bands at 320 k-points) on 4 vCPUs (Intel Xeon), summing to 2.2 min.", "BoltzTraP2, band interpolation and Boltzmann transport, 3 runs (6 atoms, 6 bands): from 4 s (45 irreducible k-points) to 6 s (220 irreducible k-points) on 4 vCPUs (Intel Xeon), summing to 15 s.", "Together these used 9.9 vCPU-minutes."]}}